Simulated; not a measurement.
{"material": "amorphous Hf₉₃Zr₇ oxide", "family": "amorphous high-κ oxides", "design": {"base": "Hf", "second": "Zr", "second_percent": 7, "third": null, "third_percent": 0, "fourth": null, "fourth_percent": 0, "nitrogen": 0}, "nominal_atomic_percent": {"Hf": 31.0, "O": 66.67, "Zr": 2.33}, "method": "One cell of this glass, which learned potentials quenched from the melt and DFT then relaxed. One cell's values scatter about the glass's. Springs kept the hot anions from pairing. So fast a quench leaves more disorder than a real glass has, and the composition may really crystallise or unmix. VASP then calculated the cells in r²SCAN+rVV10 at one k-point, without spin. A cell counts as relaxed if no force is over 0.15 eV/Å. A learned potential proposes how the ions follow a strain or a field, and directions in which it slides are pinned. That can leave one cell's modulus a fifth too high. The moduli are Voigt's averages, an upper bound. Neighbours are counted within 1.32 times the cation's usual distance to its three nearest anions, and their means are over the cations. The mean bond length averages each kind of bond's median. The formation energy is from the elements' crystals and molecules, whose runs had their own cutoff and k-meshes, with no correction. The electrons' responses are plain r²SCAN's. The spectrum is of independent electrons on a finer mesh, with the empty bands raised by HSE06's shift. Tauc's line is fitted where α is 30,000 to 200,000 per cm, and no gap is given where it ends well below the cells' lowest transitions. The index is at 633 nm, from ε∞ in a finite field, with that spectrum's dispersion.", "check_against_measurements": {"summary": "Against measurements on dense films and bulk glasses of oxides and oxynitrides, this method's mean error, and its root-mean-square error in a change, were: density 1% low and 5% (45 cases); Young's modulus 18% low and 21% (29 cases); index 1% high and 3% (34 cases); dielectric constant κ 3% low and 37% (76 cases); Tauc gap 13% low and 23% (31 cases, and 1 with no value). Over amorphous materials of all sorts, they were 1% high and 2% for 50 bond lengths, and 1% high and 13% for 53 coordination numbers. No formation energy or thermal conductivity was compared.", "properties": {"density": {"bar": "met", "least_change_taken_as_resolved": "12%"}, "Young's modulus": {"bar": "missed, with an error in a change of 21% (23% among films), against a bar of 11% and 64% for predicting no change", "least_change_taken_as_resolved": "26%"}, "refractive index": {"bar": "missed, with an error in a change of 4.1% among films, against a bar of 3.5% and 19% for predicting no change", "least_change_taken_as_resolved": "7%"}, "dielectric constant κ": {"bar": "missed, with an error in a change of 37% (45% among films), against a bar of 15% and 90% for predicting no change", "least_change_taken_as_resolved": "57%"}, "Tauc gap": {"bar": "missed, with an error in a change of 23%, against a bar of 9% and 39% for predicting no change", "least_change_taken_as_resolved": "26%"}, "mean bond length": {"bar": "missed, with an error in a change of 2.7% among films, against a bar of 2% and 22% for predicting no change", "least_change_taken_as_resolved": "4%"}, "mean coordination number": {"bar": "missed, with an error in a change of 13% (15% among films), against a bar of 10% and 69% for predicting no change", "least_change_taken_as_resolved": "17%"}}}, "atoms_in_the_cell": {"Hf": 31, "O": 66, "Zr": 2}, "density_g_per_cm3": 9.26, "youngs_modulus_gpa": 155.745, "mean_coordination": 6.545, "mean_bond_length_angstrom": 2.1, "formation_energy_ev_per_atom": -3.744, "static_dielectric_constant": 19.374, "refractive_index": 2.097, "tauc_gap_ev": 5.552, "bulk_modulus_gpa": 126.822, "shear_modulus_gpa": 60.118, "electronic_dielectric_constant": 4.273, "hse06_gap_between_levels_at_gamma_ev": 5.238, "failures": [], "structure_from_the_learned_potential": {"cubic_cell_side_angstrom": 10.692, "positions_angstrom": {"Hf": [[2.571, 3.065, 2.011], [8.345, 9.942, 3.006], [7.226, 3.276, 0.523], [3.346, 9.027, 2.013], [5.821, 0.406, 8.984], [9.202, 5.455, 5.481], [3.624, 1.779, 6.902], [4.253, 5.68, 6.296], [2.673, 4.298, 9.42], [10.354, 2.441, 1.46], [9.057, 7.971, 9.184], [9.257, 10.423, 6.003], [1.185, 6.529, 7.058], [6.47, 7.045, 4.154], [4.928, 3.455, 4.165], [10.567, 2.569, 6.305], [6.908, 2.848, 6.91], [6.387, 8.517, 0.549], [6.794, 8.347, 7.067], [1.879, 0.758, 4.309], [9.464, 1.025, 9.136], [6.059, 5.641, 8.993], [3.535, 8.756, 6.912], [4.59, 5.747, 1.111], [0.426, 8.042, 3.539], [9.614, 4.695, 8.746], [0.376, 9.444, 0.433], [0.738, 5.989, 0.753], [8.44, 5.992, 1.729], [5.606, 0.774, 1.771], [8.087, 2.558, 3.753]], "O": [[4.488, 10.311, 3.167], [8.67, 3.684, 2.056], [1.22, 1.556, 2.508], [8.402, 1.649, 5.772], [6.731, 9.278, 9.349], [3.314, 10.575, 5.817], [7.568, 6.909, 5.813], [9.951, 6.611, 7.892], [1.815, 2.928, 0.098], [10.691, 0.833, 4.924], [2.817, 5.423, 7.736], [4.013, 4.371, 2.529], [8.442, 4.28, 7.007], [9.481, 9.824, 9.892], [10.215, 2.829, 8.39], [5.785, 4.732, 7.267], [2.321, 9.905, 0.475], [3.713, 0.207, 8.654], [4.741, 7.519, 2.159], [8.134, 7.462, 0.273], [7.47, 6.92, 8.441], [5.351, 1.705, 5.59], [0.771, 4.139, 1.973], [5.287, 7.028, 10.343], [1.859, 8.332, 7.817], [7.258, 10.26, 1.32], [6.2, 1.614, 10.64], [9.525, 5.222, 0.13], [9.205, 1.192, 2.642], [0.147, 6.787, 5.193], [3.75, 1.628, 1.015], [7.494, 4.242, 9.419], [5.148, 5.573, 4.451], [4.821, 9.852, 0.636], [2.845, 7.161, 5.798], [1.732, 7.689, 1.823], [6.584, 5.191, 1.218], [10.245, 6.592, 2.38], [0.446, 0.84, 10.558], [3.83, 3.747, 5.846], [5.549, 10.021, 7.111], [8.693, 9.071, 7.44], [7.363, 8.049, 2.622], [5.322, 2.194, 8.027], [3.396, 2.125, 3.696], [0.14, 7.654, 10.291], [0.258, 4.626, 6.669], [8.067, 5.729, 3.73], [1.809, 2.097, 5.969], [6.844, 0.681, 3.563], [5.262, 8.331, 5.245], [10.094, 9.301, 2.098], [10.411, 0.594, 7.423], [6.817, 3.577, 4.955], [2.683, 5.498, 0.504], [9.737, 9.158, 4.49], [0.861, 5.194, 9.414], [2.642, 2.506, 8.522], [7.633, 1.211, 8.246], [9.671, 3.611, 4.64], [7.431, 9.664, 5.188], [4.946, 7.286, 7.593], [8.936, 2.292, 10.674], [1.942, 9.495, 3.599], [4.669, 4.475, 10.055], [6.234, 2.728, 2.397]], "Zr": [[5.53, 10.471, 4.958], [2.54, 1.07, 10.17]]}}, "structure_relaxed_by_dft": {"cubic_cell_side_angstrom": 10.669, "positions_angstrom": {"Hf": [[2.561, 3.052, 2.013], [8.335, 9.928, 3.016], [7.196, 3.27, 0.502], [3.343, 9.003, 1.996], [5.795, 0.386, 8.966], [9.184, 5.451, 5.472], [3.607, 1.797, 6.861], [4.24, 5.687, 6.27], [2.668, 4.286, 9.403], [10.331, 2.46, 1.439], [9.03, 7.957, 9.167], [9.239, 10.401, 5.996], [1.186, 6.503, 7.057], [6.463, 7.026, 4.132], [4.925, 3.454, 4.144], [10.532, 2.566, 6.287], [6.883, 2.842, 6.907], [6.379, 8.495, 0.564], [6.786, 8.32, 7.047], [1.871, 0.753, 4.291], [9.439, 1.026, 9.112], [6.025, 5.642, 8.964], [3.523, 8.769, 6.966], [4.578, 5.741, 1.11], [0.438, 8.014, 3.534], [9.579, 4.685, 8.726], [0.359, 9.433, 0.433], [0.743, 5.985, 0.739], [8.428, 5.973, 1.728], [5.588, 0.778, 1.775], [8.076, 2.562, 3.744]], "O": [[4.474, 10.279, 3.16], [8.648, 3.69, 2.041], [1.203, 1.561, 2.506], [8.397, 1.657, 5.762], [6.734, 9.254, 9.339], [3.305, 10.552, 5.802], [7.567, 6.892, 5.799], [9.921, 6.598, 7.867], [1.785, 2.919, 0.099], [10.666, 0.817, 4.91], [2.82, 5.394, 7.716], [4.012, 4.355, 2.511], [8.433, 4.259, 6.979], [9.446, 9.809, 9.88], [10.194, 2.822, 8.369], [5.771, 4.727, 7.233], [2.309, 9.886, 0.478], [3.69, 0.154, 8.618], [4.77, 7.513, 2.16], [8.109, 7.434, 0.269], [7.457, 6.894, 8.422], [5.348, 1.701, 5.592], [0.773, 4.146, 1.961], [5.259, 7.025, 10.317], [1.846, 8.304, 7.854], [7.234, 10.235, 1.338], [6.188, 1.598, 10.617], [9.496, 5.205, 0.118], [9.176, 1.194, 2.623], [0.158, 6.759, 5.184], [3.736, 1.631, 1.009], [7.463, 4.226, 9.373], [5.134, 5.562, 4.43], [4.81, 9.838, 0.621], [2.838, 7.179, 5.811], [1.747, 7.649, 1.821], [6.566, 5.186, 1.202], [10.223, 6.58, 2.371], [0.436, 0.841, 10.534], [3.826, 3.742, 5.829], [5.551, 9.998, 7.1], [8.672, 9.061, 7.431], [7.381, 8.021, 2.611], [5.297, 2.182, 8.022], [3.398, 2.113, 3.694], [0.13, 7.642, 10.275], [0.258, 4.618, 6.667], [8.034, 5.694, 3.726], [1.801, 2.109, 5.934], [6.82, 0.691, 3.567], [5.279, 8.296, 5.251], [10.067, 9.264, 2.101], [10.406, 0.592, 7.41], [6.802, 3.562, 4.946], [2.681, 5.493, 0.489], [9.727, 9.119, 4.494], [0.861, 5.193, 9.383], [2.65, 2.49, 8.509], [7.612, 1.195, 8.22], [9.661, 3.605, 4.623], [7.425, 9.648, 5.171], [4.935, 7.266, 7.592], [8.907, 2.296, 10.638], [1.937, 9.475, 3.574], [4.668, 4.453, 10.043], [6.22, 2.728, 2.388]], "Zr": [[5.51, 10.445, 4.954], [2.523, 1.065, 10.137]]}}, "run_times": ["melt and quench on the learned potential PET-MAD-S 1.6, 6 runs (99 to 102 atoms): 4,427 to 6,131 s each on 4 vCPUs (AMD EPYC).", "r²SCAN+rVV10 relaxation in VASP, 6 runs (99 to 102 atoms): 251 to 1,139 s each on 16 vCPUs (AMD EPYC, Intel Xeon).", "r²SCAN response to a field in VASP, 4 runs (99 to 102 atoms): 1,539 to 1,996 s each on 16 vCPUs (AMD EPYC, Intel Xeon).", "r²SCAN+rVV10 force constants in VASP, 4 runs (99 to 102 atoms): 534 to 603 s each on 16 vCPUs (AMD EPYC, Intel Xeon).", "r²SCAN+rVV10 elastic constants in VASP, 6 runs (99 to 102 atoms): 820 to 1,295 s each on 16 vCPUs (AMD EPYC, Intel Xeon).", "HSE06 levels in VASP, 4 runs (99 to 102 atoms): 173 to 233 s each on 16 vCPUs (AMD EPYC, Intel Xeon).", "r²SCAN optical spectrum in VASP, 4 runs (99 to 102 atoms): 512 to 530 s each on 16 vCPUs (AMD EPYC, Intel Xeon)."]}